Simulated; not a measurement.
{"formula": "TiNiRuIr", "space_group": "Pmmm", "property": "optical response and colour of a metal", "method": {"name": "r²SCAN", "program": "dft", "known_error": "In our tests on 21 metals, its reflectance near 633 nm missed the measured one by 4 percentage points in the median, but by 19 to 28 in copper, TiN and AuAl₂, and in an earlier test by 38 in VN."}, "notes": ["The spectrum is that of independent particles, without local fields or spin–orbit coupling. The free electrons' damping isn't calculated, but taken as 0.1 eV. The transitions between bands are smeared by 0.1 eV, and their lifetimes, which would smooth peaks and dips, are left out.", "A reflectance is a flat surface's at normal incidence, and the colour is that of its mirror reflection in daylight. They and ε are means over polarisations. The film is free-standing and has that mean ε, and the sunlight is AM1.5G. The sphere is far smaller than the wavelength, and a value for a range is a mean over photon energy. The dip is the lowest clear local minimum from 390 to 750 nm, and its place is only rough.", "The lowest plasmon is taken as the first energy at which ε₁ rises through zero with an ε₂ under 2, or under 5 if that zero is sharp. The strongest peak of energy loss can lie far higher. Over 8 eV ε₁ often grazes zero, so the plasmon can be many eV wide, and another zero could have counted. Its energy hasn't been tested against measurement."], "values": {"unscreened_plasma_energy_of_free_electrons_eV": 5.83, "least_unscreened_plasma_energy_over_polarisations_eV": 5.01, "polarisation_of_plasmon_and_onset": "along b", "lowest_plasmon_eV": 12.11, "interband_onset_eV": null, "reflectance_percent": {"450 nm": 67, "550 nm": 67, "633 nm": 62, "650 nm": 62}, "permittivity_at_633_nm": {"ε1": 9.7, "ε2": 43}, "dip_in_reflectance": {"wavelength_nm": 730, "reflectance_percent": 61}, "interband_ε2": {"0.5 eV": 58, "0.75 eV": 46, "1 eV": 43, "1.25 eV": 40, "1.5 eV": 38, "2 eV": 43, "3 eV": 28, "5 eV": 8.2}, "colour_CIELAB": {"L*": 85, "a*": -2, "b*": -1, "C*": 3}, "sunlight_absorbed_by_an_opaque_piece_percent": 34, "daylight_through_a_10_nm_film_percent": 8, "width_of_hyperbolic_range_eV": 0.0, "absorption_of_a_small_sphere_in_water_um2_per_um3": {"400 to 700 nm": 6.9, "700 to 1350 nm": 3.3}, "mean_interband_ε2_from_800_to_2500_nm": 44}, "structure": {"cell": {"a": 3.636, "b": 3.789, "c": 3.847}, "sites": [["Ti", "1a", 0, 0, 0], ["Ni", "1g", 0, 0.5, 0.5], ["Ru", "1f", 0.5, 0.5, 0], ["Ir", "1d", 0.5, 0, 0.5]], "relaxed_in": "r²SCAN", "starting_structure": "a calculated one from the Alexandria database"}, "ground_state": {"method": "r²SCAN", "program": "dft", "energy_above_hull_meV_per_atom": 56, "magnetic_order": "none"}, "notes_on_the_results": {"notes": ["The free electrons' plasma energy is 5.83 eV (5.0 along a, 6.2 along b and 6.2 along c). The plasmon is given for light polarised along b, where the crystal conducts best. That polarisation's ε₁ first rises through zero at 1.49 eV, but with an ε₂ of 32 that is too damped to count as a plasmon. The lowest zero that is sharp, or has little loss, is the plasmon at 12.11 eV.", "Up to 8 eV, the mean ε₂ of the transitions between bands has a local peak of 47 at 2.2 eV. For light polarised along b, the ε₂ of the transitions between bands is already over 1 at 0.3 eV, the lowest energy that is looked at, so no onset is given. A clear window, in which it stays under 1 just above the plasmon, is looked for only where the plasmon lies under 5 eV.", "The absorption of a small sphere of it in water has no strong, clear peak between 0.5 and 5 eV, but rises to 47 μm² per μm³ by 5 eV. The sphere's plasmon needs ε₁ near −3.5 and a small ε₂.", "From 0.78 eV to 1.49 eV, ε₁ is negative for one polarisation and positive for another, and that is the widest of several such stretches. But to count as hyperbolic it has to be larger in size than ε₂ in both, and no such range is 0.05 eV wide. Within that stretch it comes nearest at 0.93 eV, where ε is 15 + 39i along a, −18 + 61i along b and −17 + 41i along c."]}, "run_times": {"this_property": ["r²SCAN single point with independent-particle optics (4 atoms, 1,024 k-points, 71 bands, k·p interpolation between the k-points): 59 s on 4 vCPUs (AMD EPYC)."]}}